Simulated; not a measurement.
{"formula": "La4SeS5", "space_group": "Immm", "property": "band gap under pressure", "method": {"name": "r²SCAN+rVV10, from cells of slightly less and more volume with the shape and atoms relaxed, at 0 K", "program": "dft", "known_error": "In our tests of r²SCAN on nine mostly stiff crystals without moments, the gap's dE/d ln V was on average 1.0 eV from the measured one and its dE/dP 7 meV per GPa, though a soft crystal's error per GPa can be many times that."}, "notes": ["The remaining notes are on the crystal's structure and ground state.", "The gap in r²SCAN+rVV10 is typically 20 to 30% too narrow, by our tests."], "values": {"gap_slope_with_pressure_meV_per_GPa": -24.6, "gap_slope_with_log_volume_eV": 1.62, "least_direct_gap_slope_with_log_volume_eV": 1.6, "hydrostatic_bulk_modulus_GPa": 65.8}, "structure": {"cell": {"a": 4.342, "b": 7.987, "c": 16.594}, "sites": [["La", "4g", 0, 0.2378, 0], ["La", "4i", 0, 0, 0.2885], ["Se", "2c", 0.5, 0.5, 0], ["S", "2b", 0, 0.5, 0.5], ["S", "8l", 0, 0.2698, 0.1679]], "relaxed_in": "r²SCAN+rVV10", "starting_structure": "a calculated one from the Alexandria database"}, "ground_state": {"method": "r²SCAN+rVV10", "program": "dft", "energy_above_hull_meV_per_atom": 107, "band_gap_eV": 1.13, "magnetic_order": "none"}, "notes_on_the_results": {"notes": ["With 2% less and more volume (steps of 0.02 in ln V), and the shape and atoms relaxed, the pressure changes by +1.37 and −1.26 GPa, which is a bulk modulus of 65.8 GPa. Each 1% of volume changes a by 0.28%, b by 0.34% and c by 0.38%.", "The r²SCAN+rVV10 gap changes by −34 meV when squeezed and by +31 meV when stretched, so dE/d ln V is 1.62 eV and dE/dP is −24.6 meV per GPa.", "The least direct gap changes by −33 meV when squeezed and by +31 meV when stretched, so its dE/d ln V is 1.60 eV and its dE/dP is −24.3 meV per GPa."]}, "run_times": {"this_property": ["r²SCAN+rVV10 relaxation in a fixed cell, 6 runs (10 atoms, 135 k-points): from 6 s (1 step) to 15 s (5 steps) on 16 vCPUs (AMD EPYC), summing to 66 s.", "r²SCAN+rVV10 single point with band energies, 3 runs (10 atoms, 40 k-points, bands at 34 k-points): 12 to 14 s each on 4 vCPUs (AMD EPYC), summing to 40 s.", "Together these used 20 vCPU-minutes."]}}